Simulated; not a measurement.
{"formula": "La2ScInO6", "space_group": "P2_1/c", "property": "large polarons", "method": {"name": "r²SCAN, by Fröhlich's model and Feynman's solution of it, from the band masses, the Born charges and the vibrations at Γ", "program": "dft", "known_error": "In our tests on six simple semiconductors and halides, the electrons' coupling lay within 20% of the value that follows from measurements in five (listed by Devreese, arXiv:cond-mat/0004497) and was half of it in CuCl (whose measured phonon we took from memory), and holes, edges of d or f bands and compounds of Pb, Bi or Po weren't tested."}, "notes": ["Spin–orbit coupling is left out. Where an edge is made of the levels of In, other than s levels, it can change that carrier's mass severalfold, and the other values change with the mass.", "Masses are in electron masses, at the polar phonons' energy from each band edge, and α is the Fröhlich coupling. The model leaves out short-range forces, which can trap a carrier whatever its α.", "Here k is in the reciprocal vectors of the cell that is given.", "The remaining notes are on the crystal's structure and ground state.", "The gap in r²SCAN is typically 20 to 30% too narrow, by our tests."], "values": {"electron_frohlich_coupling": null, "electron_polaron_binding_meV": null, "electron_polaron_mass_m_e": null, "hole_frohlich_coupling": 3.04, "hole_polaron_binding_meV": 203, "hole_polaron_mass_m_e": 2.7, "mean_longitudinal_polar_phonon_meV": 64}, "structure": {"cell": {"a": 5.706, "b": 5.872, "c": 9.969, "beta": 124.92}, "sites": [["La", "4e", 0.2638, 0.0488, 0.7507], ["Sc", "2a", 0, 0, 0], ["In", "2d", 0.5, 0, 0.5], ["O", "4e", 0.1403, 0.0385, 0.2457], ["O", "4e", 0.2536, 0.7056, 0.0574], ["O", "4e", 0.3504, 0.1971, 0.0545]], "relaxed_in": "r²SCAN", "starting_structure": "a calculated one from the Alexandria database"}, "ground_state": {"method": "r²SCAN", "program": "dft", "energy_above_hull_meV_per_atom": 0, "magnetic_order": "none"}, "notes_on_the_results": {"notes": ["ε∞ is 4.51 and ε₀ is 26.6, and 1/ε∞ − 1/ε₀, as a mean over directions, is 0.184. The longitudinal polar modes that screen most lie between 34 and 78 meV.", "Electrons, at the zone-boundary point k = (0.5, 0, −1): the conductivity mass is 2.2, and α uses ⟨√m⟩² = 1.8. Summed over the polar modes, α is 3.67, and with a mean phonon of 64 meV the length √(ħ/2mω) is 5.7 Å. The polaron is bound by 247 meV, and its mass is 5.4. So heavy a carrier, with so short a length, may really be a small polaron, which this model doesn't describe. None of these numbers for the electrons counts as a value, since in r²SCAN another valley at Γ, or a flat stretch of the band, lies within 0.05 eV of their edge, and the model leaves that out.", "Holes, at the zone-boundary point k = (0.5, 0, −1): the conductivity mass is 1.4, and α uses ⟨√m⟩² = 1.2. Summed over the polar modes, α is 3.04, and with a mean phonon of 64 meV the length √(ħ/2mω) is 6.9 Å. The polaron is bound by 203 meV, and its mass is 2.7.", "Each band within 0.12 eV of an edge is calculated out to 0.4 Å⁻¹ from it, and interpolated smoothly between the calculated directions. The conductivity mass is from the carriers' mean squared speed in those bands, by Boltzmann's weights. Their kT is set to two fifths of the phonons' energy, so that a parabolic band's current would be carried at that energy.", "For the coupling and the range of masses, a band is taken as a parabola in each direction, which understates α and the polaron's mass where it flattens further out. Where it doesn't reach the phonons' energy, the parabola is fitted where it comes nearest to that, and is rough. In the coupling, a split-off band counts by its Boltzmann factor at 300 K, or is left out if it's over 0.04 eV away and flat in some direction. A polaron's mass is the conductivity mass times the factor that Feynman's whole solution gives for the ellipsoid that best fits its band."]}, "run_times": {"this_property": ["r²SCAN DFPT Γ-point phonons, permittivity and Born charges with their ground state (20 atoms, 36 k-points, further k-points of its own for the field's response): 56 s on 16 vCPUs (AMD EPYC).", "r²SCAN single point with band energies (20 atoms, 36 k-points, bands at 105 k-points): 17 s on 16 vCPUs (AMD EPYC).", "r²SCAN single point with band energies, 5 runs (20 atoms, 36 k-points): from 16 s (bands at 20 k-points) to 21 s (bands at 15 k-points) on 4 vCPUs, summing to 95 s.", "Together these used 26 vCPU-minutes."]}}